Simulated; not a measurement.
{"formula": "In3NpBr7", "space_group": "Cm", "property": "refractive index and optical absorption", "method": {"name": "r²SCAN+rVV10 by independent particles, moved to HSE06's gap, without excitons, local fields, phonons or spin–orbit coupling", "program": "dft", "known_error": "We have no test on magnets, and in our tests on 54 other crystals with direct gaps over 1.2 eV, it missed the refractive index measured below the gap by 3% on average."}, "notes": ["Spin–orbit coupling, which is left out, splits a partly filled f shell, and may change the gap and this spectrum markedly.", "The onsets share the error of HSE06's gap. We have no test on such magnets, and in our tests on four magnetic dioxides of actinides HSE06 missed the measured gap by 0.3 eV on average.", "The remaining notes are on the crystal's structure and ground state.", "A partly filled 5f shell has several states in r²SCAN, and a calculation can end in one that is up to 0.1 eV per atom above the lowest, with another gap and another ranking of the magnetic orders.", "The ground state's moments on neptunium are the spins alone, without the orbital moments that spin–orbit coupling brings. The real moments on neptunium, and their order, may be quite different, or they may vanish.", "r²SCAN puts the filled 5f levels of neptunium too high and the empty ones too low, so the real gap may be much wider than r²SCAN's, as it was by 1.5 to 2 eV in our tests of three dioxides.", "r²SCAN+rVV10 can choose the wrong magnetic order, or give one to a crystal that really has none."], "caution": "Some of these results are doubtful; see the notes after them.", "values": {"refractive_index_at_long_wavelengths": 2.44, "electronic_permittivity": 5.98, "refractive_index_at_589_nm": 2.2, "refractive_index_at_589_nm_by_polarisation": {"at 3° from a": 2.04, "along b": 2.2, "nearly perpendicular to the ab plane": 2.38}, "birefringence_at_long_wavelengths": 0.408, "birefringence_at_589_nm": 0.342, "abbe_number": null, "onset_of_direct_absorption_at_1_per_μm_eV": 1.29, "onset_above_band_gap_eV": 0.23, "onset_of_direct_absorption_at_10_per_μm_eV": 1.37, "direct_absorption_at_589_nm_per_μm": 2.0, "efficiency_of_an_ideal_solar_cell_0.5_μm_thick_by_direct_absorption_percent": 26.2}, "structure": {"cell": {"a": 11.257, "b": 9.341, "c": 9.132, "beta": 128.99}, "sites": [["In", "2a", 0, 0, 0], ["In", "4b", 0.0013, 0.306, 0.4067], ["Np", "2a", 0.4275, 0, 0.8494], ["Br", "2a", 0.0909, 0, 0.4689], ["Br", "2a", 0.2521, 0, -0.0355], ["Br", "2a", 0.6572, 0, 0.8183], ["Br", "4b", 0.1167, 0.3126, 0.1604], ["Br", "4b", 0.3631, 0.2753, 0.6712]], "relaxed_in": "r²SCAN+rVV10", "starting_structure": "a calculated one from the Alexandria database"}, "ground_state": {"method": "r²SCAN+rVV10", "program": "dft", "energy_above_hull_meV_per_atom": 120, "magnetic_order": "ferromagnetic", "kind_of_order_is_decided_in_this_method": false}, "notes_on_the_results": {"notes": ["Every transition is moved up by 0.68 eV, which makes the least direct gap 1.13 eV, as in HSE06. The band gap in HSE06 is 1.05 eV, and without phonons nothing is absorbed between the two.", "The transition across r²SCAN+rVV10's least direct gap, at Γ, is weak: its Kane energy 2|p|²/m is 0.05 eV, as a mean over polarisations. The first transition at that point whose mean Kane energy is 1 eV or more lies 2.35 eV higher.", "Some polarisation reaches 1 per μm at 1.22 eV, and at 1.31 eV all of them do, a spread of 0.09 eV. The first polarisation lies at 52° from a and the last perpendicular to the ab plane, 38° apart.", "Up to 8 eV, the mean ε₂, smoothed by 0.1 eV, has peaks of 5.2 at 1.5 eV, 1.6 at 2.7 eV, 5.5 at 5.2 eV and 5.8 at 6.2 eV.", "Light of 589 nm lies above the direct gap, so the index there is the real part of a complex one, which we haven't tested and which can change fast with the wavelength. The mean index rises by 0.6547 from 656 to 486 nm, for an Abbe number of 1.8, which doesn't count, since the crystal absorbs at or near those wavelengths.", "The mean indices, the absorption, its onsets and the efficiency are from n and k averaged over the three principal polarisations, whose permittivities are the eigenvalues of the complex tensor. The electronic permittivity is the mean of those eigenvalues in the static limit, and so needn't be the mean index squared. At 589 nm the three polarisations have indices of 2.04, 2.20 and 2.38, and coefficients 4πk/λ of 2.6, 1.4 and 2.0 per μm. The onsets that are given for single polarisations are for linear ones, which needn't be these. Where the polarisations differ much, a real film or powder can be far from their mean, depending on its grains' size and orientation.", "Sunlight (AM1.5G) offers 45.5 mA/cm² above the band gap of 1.05 eV, of which a film 500 nm thick on a mirror, with no reflection at its front, absorbs 37.5 by direct transitions. With only the radiative loss of a perfect absorber with that gap, a film's efficiency would be 26.2%. That is as uncertain as the absorption near the edge.", "The shift exceeds the gap that it corrects, so the strength of the absorption near the edge is uncertain. Where that absorption is strong, the index is uncertain too, even at long wavelengths. A first run for the spectrum, which isn't listed, settled in another electronic state. It was repeated from the ground state's saved density, and its time includes finding that density again. That density is from an SCF without the optical output, with a smearing of 0.05 eV, starting moments of up to 3.06 μB (the ground state's reach 3.06) and the setting mixing: {negative_modes: turned}. The listed iterations are the optical run's alone. The same happened to the run for the transitions at the least direct gap. In a magnet one shift for all transitions is crude, and those within an ion's own shell, which colour many such crystals, are missing. With Np, spin–orbit coupling could lower the edge by anything from almost nothing to about 1.2 eV, and no value from this spectrum is corrected for that. If p, d or f levels of Np form a band edge, spin–orbit coupling mixes them, which can brighten a weak or forbidden transition, though not one that parity forbids, and can shrink the spread between polarisations. r²SCAN+rVV10 misplaces the f levels of Np, so the transitions from or to them are unreliable.", "The remaining notes are on the crystal's structure and ground state.", "The crystal's relaxation moved far from the starting structure.", "The magnetic order is undecided, since the states that were compared may fill their orbitals differently."]}, "run_times": {"this_property": ["HSE06 single point with band energies, 2 runs (11 atoms, 3×3×3 k-mesh, bands at 8 k-points, spin-polarised): 13 min each on 16 vCPUs.", "PBEsol+U single point, 2 runs (11 atoms, 9 k-points, spin-polarised): 16 s to 2.0 min each on 4 vCPUs (Intel Xeon).", "PBEsol+U search for the lowest filling of the orbitals (11 atoms, 9 k-points, spin-polarised, light settings): 2.5 min on 4 vCPUs (Intel Xeon).", "r²SCAN+rVV10 single point with independent-particle optics, 2 runs (11 atoms, 100 k-points, spin-polarised): 3.1 min (1 k-point for the optics, 28 empty bands) and 9.2 min (77 empty bands, k·p interpolation between the k-points) on 16 vCPUs (Intel Xeon).", "Together these used 10 vCPU-hours."]}}